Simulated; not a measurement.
{"formula": "HgZr(AsO4)2", "space_group": "C2/m", "property": "band gap", "method": {"name": "HSE06, without phonons or spin–orbit coupling, but for the values that name the coupling", "program": "dft", "known_error": "In our tests on crystals other than halides to which it gave 4 to 6 eV, HSE06 missed 14 measured band gaps by 0.4 eV on average, nearly always too narrow, and 28 edges of absorption by as much, either way."}, "notes": ["The change that spin–orbit coupling makes to the gap is from HSE06 made self-consistent with it.", "Coordinates of k are in the reciprocal axes of the conventional cell."], "structure": {"cell": {"a": 8.936, "b": 5.674, "c": 7.616, "beta": 99.95}, "sites": [["Hg", "2a", 0, 0, 0], ["Zr", "2c", 0, 0, 0.5], ["As", "4i", 0.3253, 0, 0.2772], ["O", "4i", 0.2105, 0, 0.4292], ["O", "4i", 0.2292, 0, 0.0656], ["O", "8j", 0.0629, 0.259, 0.6964]], "relaxed_in": "r²SCAN", "starting_structure": "a calculated one, made by putting other elements into a structure from the Materials Project or the Crystallography Open Database and relaxing it with the learned potential PET-OMat"}, "values": {"band_gap_eV": 4.71, "gap_type": "indirect", "valence_top_at": "zone-boundary point k = (1, 0, 0)", "conduction_bottom_at": "Γ", "least_direct_gap_eV": 4.96, "least_direct_gap_at": "Γ", "band_gap_with_spin_orbit_eV": 4.71, "least_direct_gap_with_spin_orbit_eV": 4.97}, "ground_state": {"method": "r²SCAN", "program": "dft", "energy_above_hull_meV_per_atom": 0, "band_gap_eV": 3.43, "band_gap_with_spin_orbit_eV": 3.43, "magnetic_order": "none"}, "run_times": {"this_property": ["HSE06 single point with band energies (12 atoms, 30 k-points, bands at 4 k-points): 13 s on 16 vCPUs (AMD EPYC).", "HSE06 single point (12 atoms, 24 k-points): 26 s on 16 vCPUs (Intel Xeon).", "HSE06+SOC single point (12 atoms, 24 k-points): 39 s on 16 vCPUs (AMD EPYC).", "Together these used 21 vCPU-minutes."]}}